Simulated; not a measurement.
{"formula": "RhSn2", "space_group": "I4/mcm", "property": "relaxed structure and ground state", "method": {"name": "vdW-DF3-opt2", "program": "VASP 6.6.1", "in_general": "The crystal is relaxed with density functional theory in VASP, a plane-wave PAW code, using vdW-DF3-opt2, a nonlocal van der Waals functional, with spin. DFT starts from a learned potential's guess (PET-MAD or PET-OMat) where that lies near the starting structure, and from the starting structure too where the guess goes far. A few collinear magnetic orders are tried wherever a moment survives, and the relaxation keeps the starting symmetry unless such an order lowers it. All this is at 0 K, for perfectly ordered crystals, without zero-point energy, spin–orbit coupling or a Hubbard U. VASP gives the energies, forces and stresses, and our own optimiser moves the atoms and the cell, with the stress corrected for the finite cutoff."}, "values": {"volume_Å3_per_atom": 19.85, "density_g_per_cm3": 9.49, "formation_energy_eV_per_atom": -0.392, "band_gap_eV": 0.0, "magnetic_order": "none"}, "structure": {"cell": {"a": 6.448, "c": 5.73}, "sites": [["Rh", "4a", 0, 0, 0.25], ["Sn", "8h", 0.1622, 0.6622, 0]], "relaxed_in": "vdW-DF3-opt2", "starting_structure": "a measured one from the Crystallography Open Database", "before_relaxation": {"space_group": "I4/mcm", "cell": {"a": 6.41, "c": 5.656}, "sites": [["Rh", "4a", 0, 0, 0.25], ["Sn", "8h", 0.1605, 0.6605, 0]]}}, "measured": ["Measured at an unlisted temperature: a = 6.410 Å and c = 5.656 Å (Havinga et al., Journal of the Less-Common Metals 27, 169, 1972; COD 1523795). The relaxed volume is 2.5% larger. In the measured cell, the relaxed fractional coordinates put every atom within 0.02 Å of its measured place."], "notes_on_the_results": {"notes": ["Relaxed RhSn₂: space group I4/mcm, 6 atoms in the primitive cell, 19.85 Å³ per atom, 9.49 g/cm³", "Neighbours: Rh has 8 Sn at 2.81 Å and 2 Rh at 2.86 Å. Sn has 4 Rh at 2.81 Å and 11 Sn at 2.96 to 3.55 Å.", "Formation energy: −0.392 eV per atom, from fcc Rh (space group Fm-3m) and white Sn (space group I4_1/amd; vdW-DF3-opt2 puts this form 13 meV per atom lower than grey Sn).", "Magnetism: no moments. No lower state came from starting with parallel spins.", "Band gap (vdW-DF3-opt2): none, so it is a metal. The density of states at the Fermi level, averaged over about 0.1 eV, is 0.43 per eV per atom."]}, "run_times": {"this_calculation": ["VASP, vdW-DF3-opt2 single point, 4 runs (6 atoms): from 21 s (192 k-points, light settings) to 51 s (360 k-points) on 16 vCPUs (AMD EPYC), summing to 2.6 min.", "The learned potential PET-OMat, finite-difference Hessian to precondition DFT's relaxation, 2 runs (6 atoms): 7 to 9 s each on 4 vCPUs (Intel Xeon).", "VASP, vdW-DF3-opt2 relaxation, 2 runs (6 atoms, 3 steps): 2.6 min (192 k-points) and 2.8 min (360 k-points) on 16 vCPUs (AMD EPYC).", "VASP, vdW-DF3-opt2 single point with band energies (6 atoms, 360 k-points, bands at 94 k-points): 2.4 min on 16 vCPUs (AMD EPYC).", "Together these used 2.8 vCPU-hours."]}}